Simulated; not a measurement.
{"formula": "SrCrRhP2", "space_group": "I-4m2", "property": "relaxed structure and formation energy", "method": {"name": "r²SCAN", "program": "dft", "known_error": "On magnetic metals in our tests, it missed measured formation enthalpies by 0.08 eV per atom and volumes by 2% on average. Its competing phases and elements may have used any of our builds. Put on one zero, their energies agreed within 0.13 meV per atom in nine of ten, but about one magnetic run in fifty ended in another state."}, "notes": ["A learned potential took the relaxation's first steps, and DFT finished it. No distortion of lower symmetry was looked for, except any that an order of spins or orbitals brings, so the crystal may be unstable against one.", "The hull is built from a list of measured and predicted phases of these elements, in the same method. Most of those were relaxed by a learned potential and then loosely by DFT, which in a few left the potential's cell as it was.", "In our tests the cohesive energies of 22 transition metals missed by 0.4 eV per atom on average, and a compound carries its elements' errors in proportion.", "The states at the Fermi level are averaged over about 0.1 eV.", "Our list of phases has no other structure of this formula, so none was compared.", "r²SCAN puts the magnetic metals Cr, Fe and Co too low in energy beside many of their compounds, so one that has been made can seem unstable, most of all where that element is among its competing phases. In our tests, the formation energies of CoSb, Co₂P, Zr₂Co, HfCo₂, FeGe, FeSi and Cr₃Si lay about 0.1 to 0.2 eV per atom above measured ones, but those of Pt's alloys with Cr or Fe (CrPt₃, FePt, FePt₃ and Fe₃Pt) lay about as far below.", "r²SCAN can give a metal moments that are too large, or that the real one lacks, and can choose the wrong order."], "structure": {"cell": {"a": 3.954, "c": 11.845}, "sites": [["Sr", "2a", 0, 0, 0], ["Cr", "2c", 0, 0.5, 0.25], ["Rh", "2d", 0, 0.5, 0.75], ["P", "4e", 0, 0, 0.3567]], "relaxed_in": "r²SCAN", "before_relaxation": {"source": "a calculated one from the Alexandria database", "space_group": "I-4m2", "cell": {"a": 3.973, "c": 11.763}, "sites": [["Sr", "2a", 0, 0, 0], ["Cr", "2c", 0, 0.5, 0.25], ["Rh", "2d", 0, 0.5, 0.75], ["P", "4e", 0, 0, 0.3558]]}}, "values": {"formation_energy_eV_per_atom": -0.973, "energy_above_hull_meV_per_atom": 0, "cohesive_energy_eV_per_atom": 4.47, "band_gap_eV": 0.0, "states_at_fermi_level_per_eV_per_atom": 0.34, "unenhanced_sommerfeld_coefficient_mJ_per_K2_per_mol_of_atoms": 0.81, "density_g_per_cm3": 5.46, "volume_Å3_per_atom": 18.52, "magnetic_order": "antiferromagnetic", "kind_of_order_is_decided_in_this_method": true, "net_moment_μB_per_formula_unit": 0.0, "dimensions_of_bonding": 3, "is_polar": false, "nearest_neighbours_Å": {"Cr–P": 2.35, "Rh–P": 2.35, "Sr–P": 3.27}, "neighbours": {"Sr": "8 P at 3.27 Å [SrP₈ cube]", "Cr": "4 P at 2.35 Å and 4 Rh at 2.80 Å [CrP₄ tetrahedron, angles 107 to 115°]", "Rh": "4 P at 2.35 Å and 4 Cr at 2.80 Å [RhP₄ tetrahedron, angles 107 to 115°]", "P": "2 Cr at 2.35 Å, 2 Rh at 2.35 Å and 4 Sr at 3.27 Å"}, "shortest_distances_of_other_pairs_Å": {"Sr–Cr": 3.56, "Sr–Rh": 3.56, "Sr–Sr": 3.95, "Cr–Cr": 3.95, "Rh–Rh": 3.95}, "lowest_mixture_of_other_formulas": [{"formula": "SrRh2P2", "space_group": "P3_221", "share_of_atoms": 0.5, "formation_energy_eV_per_atom": -1.105, "structure_is_by_analogy": true}, {"formula": "Cr2P", "space_group": "P-62m", "share_of_atoms": 0.18, "formation_energy_eV_per_atom": -0.406, "structure_is_from": "the Materials Project"}, {"formula": "Sr5P4", "space_group": "Cmce", "share_of_atoms": 0.18, "formation_energy_eV_per_atom": -1.285, "structure_is_by_analogy": true}, {"formula": "Cr4P3", "space_group": "C2/m", "share_of_atoms": 0.14, "formation_energy_eV_per_atom": -0.501, "structure_is_by_analogy": true}], "energy_above_that_mixture_meV_per_atom": -46}, "notes_on_the_results": {"notes": ["Through its 8 P, Sr shares faces with 4 Sr, edges with 4 Sr, 4 Cr and 4 Rh, and corners with 8 Cr and 8 Rh. Through its 4 P, Cr shares edges with 4 Sr and 4 Rh, and corners with 8 Sr and 4 Cr (Cr–P–Cr 115°). Through its 4 P, Rh shares edges with 4 Sr and 4 Cr, and corners with 8 Sr and 4 Rh (Rh–P–Rh 115°).", "The formation energy is relative to fcc Sr (ferromagnetic in r²SCAN, unlike the real metal; the moments lower that metal by about 8 meV per Sr atom), antiferromagnetic bcc Cr, fcc Rh and black P (measured enthalpies usually start from red P or else from white P, which lies higher).", "The relaxed crystal is itself among the listed phases, one from Alexandria."]}, "run_times": {"relaxation_and_ground_state": ["The learned potential PET-OMat, first guess at the structure, which DFT may not use (5 atoms): 13 s on 4 vCPUs (AMD EPYC).", "r²SCAN single point, 7 runs: from 6 s (5 atoms, 100 k-points, spin-polarised) to 26 s (10 atoms, 256 k-points, spin-polarised, light settings) on 4 vCPUs (AMD EPYC), summing to 93 s.", "r²SCAN single point, 4 runs (spin-polarised): from 10 s (10 atoms, 486 k-points) to 23 s (10 atoms, 540 k-points) on 16 vCPUs (AMD EPYC), summing to 61 s.", "r²SCAN relaxation (5 atoms, 400 k-points, spin-polarised, 6 steps): 18 s on 4 vCPUs (AMD EPYC).", "r²SCAN relaxation, 2 runs (10 atoms, spin-polarised): 19 s (486 k-points, 5 steps) and 22 s (225 k-points, 7 steps) on 16 vCPUs (AMD EPYC).", "r²SCAN single point with band energies (10 atoms, 486 k-points, bands at 126 k-points, spin-polarised): 24 s on 16 vCPUs (AMD EPYC).", "Together these used 42 vCPU-minutes."]}}